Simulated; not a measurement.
{"formula": "Na4Y3ScO8", "space_group": "R-3m", "property": "band gap", "method": {"name": "HSE06, without phonons or spin–orbit coupling, but for the values that name the coupling", "program": "dft", "known_error": "In our tests on crystals other than halides to which it gave 4 to 6 eV, HSE06 missed 14 measured band gaps by 0.4 eV on average, nearly always too narrow, and 28 edges of absorption by as much, either way."}, "notes": ["Whether the gap is direct is left open, since the calculated cell is nearly 4 copies of a smaller one, whose bands it folds together."], "values": {"band_gap_eV": 5.87, "gap_type": null, "least_direct_gap_eV": null, "band_gap_with_spin_orbit_eV": 5.85}, "structure": {"cell": {"a": 6.687, "c": 16.42}, "sites": [["Na", "3a", 0, 0, 0], ["Na", "9e", 0.5, 0, 0], ["Y", "9d", 0.5, 0, 0.5], ["Sc", "3b", 0, 0, 0.5], ["O", "6c", 0, 0, 0.2381], ["O", "18h", 0.1602, 0.8398, 0.5698]], "relaxed_in": "r²SCAN", "starting_structure": "a calculated one from the Alexandria database"}, "ground_state": {"method": "r²SCAN", "program": "dft", "energy_above_hull_meV_per_atom": 26, "band_gap_eV": 4.76, "magnetic_order": "none"}, "notes_on_the_results": {"notes": ["The gap with spin–orbit coupling is HSE06's, less the 0.02 eV that the coupling takes from the gap in r²SCAN on this structure."]}, "run_times": {"this_property": ["HSE06 single point with band energies (16 atoms, 3×3×3 k-mesh, bands at 4 k-points): 10 s on 16 vCPUs (AMD EPYC).", "r²SCAN+SOC single point with band energies (16 atoms, 50 k-points, with a search for the band edges over many further k-points): 9 s on 16 vCPUs (Intel Xeon).", "Together these used 5.1 vCPU-minutes.", "Of these, the runs added for a study of the band edges with spin–orbit coupling (methods run: r²SCAN+SOC) used 2.4 vCPU-minutes.", "A calculation may also rest on runs that weren't added for it."]}}